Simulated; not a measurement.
{"formula": "Er2Cu(SO4)2(TeO3)2", "space_group": "P-1", "property": "phonon spectrum", "method": {"name": "harmonic phonons by finite displacements in r²SCAN", "program": "Our DFT code for the forces and phonopy 4.13 for the interpolation, with our own scripts for the force constants and sums", "known_error": "In our tests of r²SCAN on magnetic insulators, mostly with a U, the highest optical frequency at Γ, without any longitudinal shift, was typically 1% from the measured one and at worst 35% (17 crystals), and the entropy, which lacks the spins' part, up to 22% too low (4)."}, "notes": ["The force constants are from frozen waves at 8 distinct wavevectors, on a superlattice that is at least 10 Å across.", "The LO–TO splitting is from Born charges and ε∞ found by perturbation theory in our DFT code with PBEsol+U, on the crystal as relaxed in PBEsol+U, with a U of 7 eV on Cu, so the longitudinal modes and the highest frequency are less sure than the rest.", "The optical frequencies at Γ are without the shift of the longitudinal modes.", "The sums over the modes are given whether or not the crystal survives to each temperature, and leave out anharmonicity, thermal expansion and the spins' part.", "The sums also lack the part of the 4f electrons that are held in the core.", "An instability between the calculated wavevectors could be missed, as could a weak one to a uniform strain.", "The Debye temperature is that of a Debye spectrum with the same mean frequency, and can lie far from the usual one, which rests on the sound waves.", "The dispersion's lines are in the reciprocal axes of the conventional cell, and run from Γ up to the wave that doubles the primitive cell. A point with * is interpolated, which is least sure for the lowest branches, and can make a real mode imaginary. At ζ = 0 the longitudinal modes have their shift for that direction.", "Wavevectors q are in the reciprocal axes of the conventional cell.", "Our tests of these vibrations against measurement had no crystal with a partly filled 4f shell in the core.", "The values leave out spin–orbit coupling.", "The remaining notes are on the crystal's structure and ground state.", "Er is calculated as trivalent, with its 4f electrons held in the core, so their moment and levels are left out. Its PAW file is pslibrary's, regenerated with an added f projector that was set by agreement with VASP.", "The ground state's values with spin–orbit coupling are our DFT code's without it, plus the changes that VASP finds in r²SCAN, since our DFT code can't add it with our PAW files that hold 4f electrons in the core.", "r²SCAN can choose the wrong magnetic order, or give one to a crystal that really has none."], "caution": "The crystal's structure or ground state is in some doubt; see the notes after the results.", "structure": {"cell": {"a": 5.139, "b": 7.79, "c": 8.068, "alpha": 62.44, "beta": 74.02, "gamma": 85.17}, "sites": [["Er", "2i", 0.0657, 0.2506, 0.5212], ["Cu", "1a", 0, 0, 0], ["Te", "2i", 0.4931, 0.726, 0.1545], ["S", "2i", 0.2581, 0.7466, 0.749], ["O", "2i", 0.1431, 0.7424, 0.9377], ["O", "2i", 0.1481, 0.5843, 0.7364], ["O", "2i", 0.176, 0.9226, 0.5923], ["O", "2i", 0.2517, 0.9275, 0.1588], ["O", "2i", 0.2507, 0.5581, 0.3902], ["O", "2i", 0.2709, 0.1874, 0.7534], ["O", "2i", 0.4446, 0.2603, 0.289]], "relaxed_in": "r²SCAN", "starting_structure": "a measured one from the Crystallography Open Database"}, "values": {"has_imaginary_modes": false, "highest_frequency_cm-1": 1247, "optical_frequencies_at_gamma_cm-1": [75, 92, 95, 102, 106, 117, 125, 132, 138, 138, 152, 159, 165, 168, 173, 180, 188, 192, 192, 198, 209, 212, 214, 228, 231, 256, 272, 286, 318, 331, 371, 395, 398, 430, 437, 445, 462, 492, 497, 498, 577, 592, 598, 598, 613, 625, 660, 661, 693, 705, 751, 770, 994, 1011, 1054, 1086, 1116, 1125, 1179, 1187], "highest_longitudinal_frequency_at_gamma_cm-1": 1247, "frequencies_at_zone_boundary_cm-1": {"q = (0, 1/2, 1/2)": [40, 52, 56, 81, 88, 96, 97, 114, 117, 128, 136, 138, 146, 148, 149, 161, 164, 165, 178, 184, 192, 194, 200, 216, 216, 224, 231, 237, 256, 280, 284, 325, 335, 368, 394, 403, 430, 438, 444, 458, 493, 495, 522, 578, 592, 598, 608, 616, 627, 662, 669, 695, 706, 769, 771, 994, 1011, 1059, 1088, 1117, 1125, 1179, 1245], "q = (0, 1/2, 0)": [40, 52, 59, 67, 91, 95, 97, 106, 122, 125, 135, 138, 140, 153, 162, 164, 172, 173, 176, 180, 195, 198, 206, 209, 214, 216, 218, 227, 261, 275, 290, 333, 345, 360, 406, 416, 418, 433, 436, 484, 488, 498, 499, 586, 589, 597, 603, 626, 637, 661, 666, 703, 718, 748, 773, 1000, 1008, 1084, 1093, 1119, 1127, 1166, 1205], "q = (0, 0, 1/2)": [53, 60, 66, 73, 75, 94, 103, 116, 117, 125, 129, 138, 142, 143, 155, 162, 166, 172, 175, 179, 189, 194, 206, 207, 222, 226, 226, 238, 264, 276, 292, 330, 333, 362, 412, 414, 419, 433, 436, 484, 490, 492, 501, 586, 588, 595, 599, 628, 637, 663, 666, 699, 709, 757, 779, 1001, 1009, 1070, 1086, 1115, 1127, 1183, 1217], "q = (1/2, 1/2, 1/2)": [59, 70, 75, 83, 92, 99, 102, 112, 125, 127, 133, 138, 138, 148, 154, 164, 166, 169, 171, 186, 187, 207, 209, 217, 220, 221, 224, 249, 261, 274, 291, 292, 336, 356, 409, 419, 419, 438, 456, 463, 478, 497, 516, 585, 591, 595, 597, 637, 649, 662, 662, 676, 743, 757, 758, 997, 1006, 1055, 1083, 1146, 1165, 1176, 1180], "q = (1/2, 0, 0)": [63, 72, 75, 87, 99, 105, 110, 112, 124, 127, 128, 131, 132, 152, 154, 160, 163, 171, 182, 183, 195, 196, 207, 214, 217, 225, 228, 248, 257, 272, 290, 302, 333, 357, 407, 414, 418, 438, 461, 463, 478, 497, 512, 587, 590, 598, 598, 637, 654, 664, 664, 676, 738, 759, 759, 998, 1006, 1055, 1082, 1140, 1167, 1176, 1184], "q = (1/2, 0, 1/2)": [68, 73, 75, 84, 86, 93, 102, 110, 116, 119, 131, 133, 144, 147, 159, 163, 166, 172, 174, 182, 192, 201, 206, 215, 222, 225, 234, 253, 261, 273, 287, 294, 335, 385, 391, 402, 427, 434, 458, 462, 488, 494, 515, 581, 593, 595, 601, 636, 639, 656, 665, 703, 734, 748, 764, 999, 1004, 1056, 1076, 1143, 1165, 1171, 1193], "q = (1/2, 1/2, 0)": [74, 78, 79, 82, 100, 102, 105, 105, 113, 121, 132, 133, 135, 148, 154, 167, 168, 169, 180, 180, 190, 200, 206, 208, 222, 227, 227, 252, 263, 272, 292, 294, 335, 380, 390, 406, 430, 433, 462, 466, 483, 499, 504, 581, 592, 595, 597, 636, 639, 657, 669, 700, 732, 752, 760, 1000, 1004, 1057, 1076, 1149, 1168, 1169, 1183]}, "dispersion_cm-1": {"(ζ, 0, 0)": {"ζ = 0": [0, 0, 0, 75, 92, 95, 102, 106, 117, 125, 132, 138, 144, 152, 159, 168, 173, 176, 180, 188, 192, 193, 198, 209, 214, 224, 231, 233, 261, 272, 307, 321, 331, 371, 395, 399, 430, 437, 462, 463, 495, 497, 508, 578, 592, 598, 599, 621, 625, 661, 669, 705, 731, 751, 770, 994, 1011, 1054, 1086, 1116, 1162, 1179, 1194], "ζ = 1/4*": [41, 46, 64, 83, 93, 98, 106, 113, 123, 126, 129, 137, 141, 142, 156, 164, 171, 173, 175, 182, 194, 197, 201, 212, 216, 220, 231, 248, 268, 274, 287, 307, 336, 366, 401, 404, 426, 438, 460, 466, 484, 496, 513, 582, 592, 597, 600, 627, 636, 663, 666, 694, 738, 750, 768, 996, 1009, 1054, 1085, 1128, 1169, 1174, 1188], "ζ = 1/2": [63, 72, 75, 87, 99, 105, 110, 112, 124, 127, 128, 131, 132, 152, 154, 160, 163, 171, 182, 183, 195, 196, 207, 214, 217, 225, 228, 248, 257, 272, 290, 302, 333, 357, 407, 414, 418, 438, 461, 463, 478, 497, 512, 587, 590, 598, 598, 637, 654, 664, 664, 676, 738, 759, 759, 998, 1006, 1055, 1082, 1140, 1167, 1176, 1184]}, "(0, ζ, 0)": {"ζ = 0": [0, 0, 0, 75, 92, 96, 102, 106, 117, 132, 134, 138, 141, 152, 159, 165, 168, 173, 182, 191, 192, 198, 202, 210, 214, 217, 230, 231, 257, 272, 291, 331, 350, 371, 398, 404, 430, 437, 446, 462, 493, 497, 502, 579, 592, 598, 604, 625, 636, 661, 664, 705, 717, 752, 770, 998, 1011, 1086, 1090, 1116, 1125, 1179, 1194], "ζ = 1/4*": [26, 32, 50, 72, 81, 92, 102, 115, 123, 125, 131, 138, 143, 154, 160, 165, 167, 171, 181, 186, 194, 201, 204, 209, 213, 214, 225, 229, 258, 274, 290, 332, 348, 365, 403, 408, 424, 435, 440, 472, 494, 494, 502, 582, 592, 596, 603, 625, 637, 661, 665, 704, 718, 750, 772, 999, 1009, 1085, 1092, 1117, 1126, 1172, 1201], "ζ = 1/2": [40, 52, 59, 67, 91, 95, 97, 106, 122, 125, 135, 138, 140, 153, 162, 164, 172, 173, 176, 180, 195, 198, 206, 209, 214, 216, 218, 227, 261, 275, 290, 333, 345, 360, 406, 416, 418, 433, 436, 484, 488, 498, 499, 586, 589, 597, 603, 626, 637, 661, 666, 703, 718, 748, 773, 1000, 1008, 1084, 1093, 1119, 1127, 1166, 1205]}, "(0, 0, ζ)": {"ζ = 0": [0, 0, 0, 75, 92, 97, 102, 106, 117, 127, 132, 138, 138, 152, 165, 167, 168, 173, 184, 188, 192, 193, 198, 212, 214, 221, 231, 240, 256, 272, 294, 331, 332, 371, 398, 403, 430, 437, 449, 462, 493, 497, 506, 578, 592, 598, 599, 625, 638, 661, 662, 703, 705, 768, 770, 999, 1011, 1066, 1086, 1116, 1125, 1179, 1219], "ζ = 1/4*": [29, 37, 46, 77, 87, 93, 104, 114, 118, 124, 129, 135, 140, 151, 161, 163, 169, 173, 178, 183, 190, 196, 202, 210, 217, 224, 227, 241, 259, 274, 293, 331, 333, 366, 403, 409, 426, 436, 440, 473, 491, 498, 503, 581, 592, 596, 599, 627, 638, 661, 665, 700, 708, 761, 776, 1000, 1010, 1068, 1086, 1116, 1126, 1181, 1218], "ζ = 1/2": [53, 60, 66, 73, 75, 94, 103, 116, 117, 125, 129, 138, 142, 143, 155, 162, 166, 172, 175, 179, 189, 194, 206, 207, 222, 226, 226, 238, 264, 276, 292, 330, 333, 362, 412, 414, 419, 433, 436, 484, 490, 492, 501, 586, 588, 595, 599, 628, 637, 663, 666, 699, 709, 757, 779, 1001, 1009, 1070, 1086, 1115, 1127, 1183, 1217]}}, "density_of_states": {"bin_width_cm-1": 100, "percent_of_modes": [9, 25, 15, 5, 12, 7, 8, 5, 0, 1, 5, 6, 1]}, "mean_frequency_cm-1": 426, "mean_frequency_by_element_cm-1": {"Er": 128, "Cu": 207, "Te": 188, "S": 687, "O": 481}, "debye_temperature_of_the_mean_frequency_K": 817, "widest_gap_cm-1": 215, "branch_groups": [{"branches": 43, "range_cm-1": [0, 529], "kinetic_energy_percent": {"O": 61, "Er": 14, "Te": 13}}, {"branches": 12, "range_cm-1": [577, 779], "kinetic_energy_percent": {"O": 85, "S": 11}}, {"branches": 2, "range_cm-1": [994, 1011], "kinetic_energy_percent": {"O": 97}}, {"branches": 2, "range_cm-1": [1054, 1095], "kinetic_energy_percent": {"O": 60, "S": 40}}, {"branches": 4, "range_cm-1": [1115, 1247], "kinetic_energy_percent": {"O": 57, "S": 43}}], "zero_point_energy_meV_per_atom": 79.2, "vibrational_free_energy_meV_per_atom": {"50 K": 79, "100 K": 77, "200 K": 67, "298 K": 50, "600 K": -36, "1000 K": -203}, "vibrational_entropy_J_per_K_mol_atoms": {"50 K": 1.7, "100 K": 5.8, "200 K": 13.6, "298 K": 19.9, "600 K": 34.0, "1000 K": 45.8}, "isochoric_heat_capacity_J_per_K_mol_atoms": {"50 K": 3.6, "100 K": 8.4, "200 K": 14.2, "298 K": 17.6, "600 K": 22.2, "1000 K": 23.8}, "isochoric_specific_heat_at_298_K_J_per_g_K": 0.393, "mean_on_site_force_constant_N_per_m": {"Er": 209, "Cu": 206, "Te": 464, "S": 1234, "O": 304}, "rms_displacement_along_one_axis_at_298_K_Å": {"Er": 0.077, "Cu": 0.083, "Te": 0.078, "S": 0.079, "O": 0.103}, "rms_displacement_along_one_axis_at_0_K_Å": {"Er": 0.032, "Cu": 0.041, "Te": 0.033, "S": 0.041, "O": 0.06}, "rms_displacement_by_axis_at_298_K_Å": {"Er": {"a": 0.076, "b": 0.075, "c": 0.079}, "Cu": {"a": 0.072, "b": 0.095, "c": 0.088}, "Te": {"a": 0.071, "b": 0.08, "c": 0.078}, "S": {"a": 0.083, "b": 0.077, "c": 0.077}, "O": {"a": 0.103, "b": 0.103, "c": 0.102}}}, "ground_state": {"method": "r²SCAN", "program": "our DFT code", "energy_above_hull_meV_per_atom": 0, "magnetic_order_without_4f_moments": "antiferromagnetic"}, "notes_on_the_results": {"notes": ["The zone's boundary is listed only where a wave doubles the cell. The softest mode there has 44% of its kinetic energy on Te, 26% on Er and 19% on O.", "The forces are those of its calculated antiferromagnetic order at 0 K.", "The remaining notes are on the crystal's structure and ground state.", "Without a U, the gap in r²SCAN of a compound with moments on an open d shell can be several times too narrow."]}, "run_times": {"this_property": ["Our DFT code, r²SCAN single point, 308 runs (spin-polarised): from 69 s (42 atoms, 48 k-points) to 4.4 min (84 atoms, 24 k-points) on 16 vCPUs, summing to 13 h.", "Our DFT code, PBEsol+U single point, 3 runs (42 atoms, spin-polarised): from 28 s (3×3×3 k-mesh) to 65 s (100 k-points) on 16 vCPUs (AMD EPYC), summing to 2.2 min.", "Our DFT code, PBEsol+U search for the lowest filling of the orbitals (42 atoms, 8 k-points, spin-polarised, light settings): 55 s on 4 vCPUs (AMD EPYC).", "Our DFT code, PBEsol+U relaxation (42 atoms, 3×3×3 k-mesh, spin-polarised, 10 steps): 5.5 min on 16 vCPUs (AMD EPYC).", "Our DFT code, PBEsol+U single point with band energies, 2 runs (42 atoms, 100 k-points, spin-polarised): 2.5 min (bands at 60 k-points) and 3.2 min (bands at 98 k-points) on 16 vCPUs (AMD EPYC).", "Our DFT code, PBEsol+U DFPT permittivity and Born charges with their ground state (42 atoms, 36 k-points, 4×4×4 k-mesh for the field's response in a reduced basis, spin-polarised): 9.7 min on 32 vCPUs (AMD EPYC).", "phonopy, phonon spectrum and thermal properties from given force constants (21 atoms): 10 s on 4 vCPUs (AMD EPYC).", "phonopy, phonon density of states from given force constants (21 atoms): 5 s on 4 vCPUs (AMD EPYC).", "phonopy, phonon dispersion from given force constants (21 atoms): 2 s on 4 vCPUs (AMD EPYC).", "Together these used 210 vCPU-hours."]}}